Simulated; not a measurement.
{"formula": "Ba3SnGe2O8", "space_group": "P-3m1", "property": "effective masses", "method": {"name": "r²SCAN without spin–orbit coupling or phonons, as the bare bands' conductivity masses, averaged over each edge's carriers at 300 K", "program": "The DFT code and BoltzTraP2 26.3.1", "known_error": "In our tests against HSE06 with spin–orbit coupling, r²SCAN's mean masses were 8% off for the electrons of 12 semiconductors and 13% off for the holes of nine, which were mostly too light."}, "notes": ["A carrier's mass is the harmonic mean over directions.", "The distance to the next band is the least at one k-point, among the states within 0.1 eV of the edge.", "Spin–orbit coupling on its heavy atoms can change the masses markedly.", "Coordinates of k are in the reciprocal axes of the conventional cell.", "The remaining notes are on the crystal's structure and ground state.", "The gap in r²SCAN is typically 20 to 30% too narrow, by our tests.", "With spin–orbit coupling a gap in r²SCAN is usually too narrow, so it needn't be nearer the real one than the gap without."], "values": {"electron_mass_mₑ": 1.6, "electron_masses_by_direction_mₑ": {"in the ab plane": 1.5, "along c": 2.0}, "electron_density_of_states_mass_mₑ": 3.9, "effective_density_of_conduction_states_at_300_K_per_cm3": 1.9e+20, "conduction_bottom_at": "near k = (0.07, 0, 0.07)", "distance_to_the_next_conduction_band_eV": 0.0, "hole_mass_mₑ": 2.3, "hole_masses_by_direction_mₑ": {"in the ab plane": 1.7, "along c": 7.4}, "hole_density_of_states_mass_mₑ": 3.9, "effective_density_of_valence_states_at_300_K_per_cm3": 1.9e+20, "valence_top_at": "K", "distance_to_the_next_valence_band_eV": 1.95}, "structure": {"cell": {"a": 5.957, "c": 7.64}, "sites": [["Ba", "1a", 0, 0, 0], ["Ba", "2d", "1/3", "2/3", 0.3379], ["Sn", "1b", 0, 0, 0.5], ["Ge", "2d", "1/3", "2/3", 0.7967], ["O", "2d", "1/3", "2/3", 0.0225], ["O", "6i", 0.1753, 0.8247, 0.7051]], "relaxed_in": "r²SCAN", "starting_structure": "a calculated one from the Alexandria database"}, "ground_state": {"method": "r²SCAN", "program": "dft", "energy_above_hull_meV_per_atom": 122, "magnetic_order": "none"}, "notes_on_the_results": {"notes": ["The conduction band comes within 0.02 eV of its bottom at Γ too."]}, "run_times": {"this_property": ["r²SCAN single point with band energies, 3 runs (14 atoms, 36 k-points): from 6 s (bands at 1 k-point) to 12 s (bands at 49 k-points) on 4 vCPUs (AMD EPYC), summing to 30 s.", "r²SCAN single point with band energies, 4 runs (14 atoms, 36 k-points): from 14 s (bands at 252 k-points) to 18 s (bands at 320 k-points) on 16 vCPUs (AMD EPYC), summing to 64 s.", "BoltzTraP2, band interpolation and Boltzmann transport (14 atoms, 4 bands, 532 irreducible k-points): 16 s on 4 vCPUs (AMD EPYC).", "Together these used 20 vCPU-minutes."]}}